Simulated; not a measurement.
{"formula": "K2BaInAs2", "space_group": "Pmc2_1", "property": "optical response and colour of a metal", "method": {"name": "r²SCAN+rVV10", "program": "dft", "known_error": "In our tests on 21 metals, its reflectance near 633 nm missed the measured one by 4 percentage points in the median, but by 19 to 28 in copper, TiN and AuAl₂, and in an earlier test by 38 in VN."}, "notes": ["The spectrum is that of independent particles, without local fields or spin–orbit coupling. The free electrons' damping isn't calculated, but taken as 0.1 eV. The transitions between bands are smeared by 0.1 eV, and their lifetimes, which would smooth peaks and dips, are left out.", "A reflectance is a flat surface's at normal incidence, and the colour is that of its mirror reflection in daylight. They and ε are means over polarisations. The film is free-standing and has that mean ε, and the sunlight is AM1.5G. The sphere is far smaller than the wavelength, and a value for a range is a mean over photon energy. The dip is the lowest clear local minimum from 390 to 750 nm, and its place is only rough.", "The lowest plasmon is taken as the first energy at which ε₁ rises through zero with an ε₂ under 2, or under 5 if that zero is sharp. The strongest peak of energy loss can lie far higher."], "structure": {"cell": {"a": 4.604, "b": 9.204, "c": 9.073}, "sites": [["K", "2a", 0, 0.1804, 0], ["K", "2b", 0.5, 0.0814, 0.3245], ["Ba", "2a", 0, 0.4507, 0.3959], ["In", "2b", 0.5, 0.3081, 0.7066], ["As", "2a", 0, 0.1609, 0.6177], ["As", "2b", 0.5, 0.4111, 0.124]], "relaxed_in": "r²SCAN+rVV10", "starting_structure": "a calculated one from the Alexandria database"}, "values": {"unscreened_plasma_energy_of_free_electrons_eV": 1.78, "least_unscreened_plasma_energy_over_polarisations_eV": 0.44, "polarisation_of_plasmon_and_onset": "along c", "lowest_plasmon_eV": 0.81, "interband_onset_eV": 0.96, "width_of_clear_window_above_plasmon_eV": 0.15, "reflectance_percent": {"450 nm": 29, "550 nm": 30, "633 nm": 30, "650 nm": 29}, "permittivity_at_633_nm": {"ε1": 8.3, "ε2": 5.8}, "dip_in_reflectance": {"wavelength_nm": 730, "reflectance_percent": 27}, "interband_ε2": {"0.5 eV": 2.2, "0.75 eV": 2.1, "1 eV": 3.4, "1.25 eV": 6.0, "1.5 eV": 5.9, "2 eV": 6.0, "3 eV": 9.2, "5 eV": 5.9}, "colour_CIELAB": {"L*": 62, "a*": 0, "b*": 0, "C*": 0}, "sunlight_absorbed_by_an_opaque_piece_percent": 69, "daylight_through_a_10_nm_film_percent": 50, "width_of_hyperbolic_range_eV": 0.46, "absorption_of_a_small_sphere_in_water_um2_per_um3": {"400 to 700 nm": 11, "700 to 1350 nm": 5.0}, "mean_interband_ε2_from_800_to_2500_nm": 4.1}, "ground_state": {"method": "r²SCAN+rVV10", "program": "dft", "energy_above_hull_meV_per_atom": 37, "magnetic_order": "none"}, "notes_on_the_results": {"notes": ["The free electrons' plasma energy is 1.78 eV (1.6 along a, 0.4 along b and 2.6 along c). The plasmon is given for light polarised along c, where the crystal conducts best. With the transitions between bands, the lowest plasmon lies at 0.81 eV, where that polarisation's ε₁ rises through zero and ε₂, with the free electrons' part, is 1.3. By axis, the lowest plasmons are: none under 8 eV (a zero at 0.46 eV is too damped) along a, none under 8 eV along b and 0.81 eV along c.", "Up to 8 eV, the mean ε₂ of the transitions between bands has a local peak of 9.3 at 4.0 eV. For light polarised along c, the ε₂ of the transitions between bands first reaches 1 at 0.96 eV. It stays under 1 from the plasmon up to 0.96 eV, which is a clear window of 0.15 eV.", "At 633 nm, depending on the polarisation, it reflects 31% along a, 27% along b and 30% along c, a contrast of 4 points.", "Between 0.5 and 5 eV, a small sphere of it in water absorbs with its most prominent peak at 0.72 eV, where its cross-section for each volume is 15 μm² per μm³ and ε is −3.3 + 1.8i for the polarisation that absorbs most. By 5 eV that cross-section has risen further, to 70. The sphere's plasmon needs ε₁ near −3.5 and a small ε₂.", "From 0.3 eV, the lowest energy that is looked at, to 0.76 eV the crystal is hyperbolic: ε₁ is negative for one polarisation and positive for another, and in both larger in size than ε₂. The loss matters least at 0.58 eV, where ε is 4.7 + 1.5i along a, 12 + 6.8i along b and −10 + 3.4i along c. Its upper end is set by the negative ε₁, and just beyond it ε is −1.4 + 1.5i along c."]}, "run_times": {"this_property": ["r²SCAN+rVV10 single point with independent-particle optics (12 atoms, 160 k-points, 80-point k-mesh for the optics, 185 bands, k·p interpolation between the k-points): 84 s on 16 vCPUs (Intel Xeon)."]}}